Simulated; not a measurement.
{"formula": "KPu2Br8", "space_group": "P-1", "property": "band gap", "method": {"name": "HSE06, without phonons or spin–orbit coupling", "program": "dft", "known_error": "We have no test on such magnets, and in our tests on four magnetic dioxides of actinides HSE06 missed the measured gap by 0.3 eV on average."}, "notes": ["The least direct gap is taken within one spin.", "HSE06's band edges were sought on its k-mesh, at points where the ground state's bands lie at or near their edges, and where its own levels pointed to a narrower gap. So a place that symmetry doesn't fix is usually taken from those bands, and is only rough.", "HSE06 with spin–orbit coupling isn't set up here for magnets.", "Spin–orbit coupling, which is left out, splits a partly filled f shell, and may change this gap markedly.", "Coordinates of k are in the reciprocal axes of the conventional cell.", "The remaining notes are on the crystal's structure and ground state.", "A partly filled 5f shell has several states in r²SCAN, and a calculation can end in one that is up to 0.1 eV per atom above the lowest, with another gap and another ranking of the magnetic orders. An order of the 5f electrons can distort a crystal far more here than it really does: in our tests it strained a cubic one by 3.5%.", "r²SCAN+rVV10 can give a metal moments that are too large, or that the real one lacks, and can choose the wrong order."], "caution": "The crystal's structure or ground state is in some doubt; see the notes after the results.", "values": {"band_gap_eV": 0.2, "gap_type": "indirect", "valence_top_at": "zone-boundary point k = (0, 0, 0.5)", "conduction_bottom_at": "near k = (−0.42, 0.08, 0.08)", "least_direct_gap_eV": 0.26, "least_direct_gap_at": "near k = (−0.4, 0.09, 0.05)", "band_gap_with_spin_orbit_eV": null}, "structure": {"cell": {"a": 6.854, "b": 7.116, "c": 8.387, "alpha": 73.45, "beta": 82.46, "gamma": 79.1}, "sites": [["K", "1a", 0, 0, 0], ["Pu", "2i", 0.3096, 0.3213, 0.4361], ["Br", "2i", 0.08, 0.7265, 0.3876], ["Br", "2i", 0.1536, 0.3148, 0.1572], ["Br", "2i", 0.3563, 0.935, 0.6882], ["Br", "2i", 0.4088, 0.4137, 0.7259]], "relaxed_in": "r²SCAN+rVV10", "starting_structure": "a calculated one from the Alexandria database"}, "ground_state": {"method": "r²SCAN+rVV10", "program": "dft", "energy_above_hull_meV_per_atom": 32, "band_gap_eV": 0.0, "band_gap_with_spin_orbit_eV": 0.0, "magnetic_order": "ferromagnetic", "kind_of_order_is_decided_in_this_method": false}, "notes_on_the_results": {"notes": ["Both edges belong to the majority spin.", "The remaining notes are on the crystal's structure and ground state.", "The crystal's relaxation began in space group C2/m with 11 atoms in the primitive cell, and didn't keep that symmetry.", "The ground state's moments on plutonium are the spins alone, without the orbital moments that spin–orbit coupling brings. The real moments on plutonium, and their order, may be quite different, or they may vanish.", "The magnetic order is undecided, since the lowest states are too close to rank with confidence.", "The ground state's Fermi level lies about 0.1 eV above a gap of about 0.7 eV, with 1 electron between them for every 11 atoms. r²SCAN puts the filled 5f levels of plutonium too high and the empty ones too low, which can close a gap, and then makes its magnetic order unreliable. Such salts are usually insulators, so the real crystal may well have a gap.", "Spin–orbit coupling takes the ground state's density of states at the Fermi level from 0.63 to 0.76 per eV per atom."]}, "run_times": {"this_property": ["HSE06 single point with band energies, 4 runs (11 atoms, 48 k-points, spin-polarised): from 10 min to 14 min (both of those: bands at 6 k-points) on 32 vCPUs (Intel Xeon), summing to 47 min.", "PBEsol+U single point, 2 runs (11 atoms, 8 k-points, spin-polarised): 17 to 64 s each on 4 vCPUs (Intel Xeon).", "PBEsol+U search for the lowest filling of the orbitals (11 atoms, 8 k-points, spin-polarised, light settings): 81 s on 4 vCPUs (Intel Xeon).", "Together these used 26 vCPU-hours."]}}